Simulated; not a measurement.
{"formula": "VPd14Pt", "space_group": "P4/mmm", "property": "plasma frequency and Fermi velocity", "method": {"name": "r²SCAN", "program": "The DFT code and BoltzTraP2 26.3.1", "known_error": "In our tests on 28 metals, its plasma frequencies missed the measured ones by 13% in the median and were mostly too high, most of all in the magnets Fe and FeSn, at 1.7 and 2.6 times the measured."}, "notes": ["BoltzTraP2 interpolated the bands from 10115 irreducible k-points. The sums over the Fermi surface are at 300 K, without spin–orbit coupling. The plasma frequency is Drude's, unscreened. All electrons are taken to have one mean free path λ, which isn't calculated. Correlations that make electrons heavier are left out.", "These are the figures of the magnetic order that is given, and can change much with that order.", "The remaining notes are on the crystal's structure and ground state.", "r²SCAN can give a metal moments that are too large, or that the real one lacks, and can choose the wrong order."], "values": {"plasma_frequency_eV": 4.51, "rms_fermi_velocity_1e5_m_per_s": 3.15, "resistivity_times_mean_free_path_1e-16_ohm_m2": 9.65, "lowest_plasma_frequency_eV": 4.03, "highest_plasma_frequency_eV": 4.72, "resistivity_times_mean_free_path_along_best_axis_1e-16_ohm_m2": 8.81, "resistivity_times_mean_free_path_along_worst_axis_1e-16_ohm_m2": 11.9, "spin_polarisation_of_current_percent": 6}, "structure": {"cell": {"a": 5.52, "c": 7.8}, "sites": [["V", "1a", 0, 0, 0], ["Pd", "1b", 0, 0, 0.5], ["Pd", "1d", 0.5, 0.5, 0.5], ["Pd", "2e", 0, 0.5, 0.5], ["Pd", "2f", 0, 0.5, 0], ["Pd", "8r", 0.2471, 0.2471, 0.245], ["Pt", "1c", 0.5, 0.5, 0]], "relaxed_in": "r²SCAN", "starting_structure": "a calculated one from the Alexandria database"}, "ground_state": {"method": "r²SCAN", "program": "dft", "energy_above_hull_meV_per_atom": 16, "magnetic_order": "ferrimagnetic"}, "notes_on_the_results": {"notes": ["The plasma frequency is 4.72 eV in the ab plane and 4.03 along c, with a root mean square of 4.51.", "The resistivity times λ is 8.81 × 10⁻¹⁶ Ω m² in the ab plane and 11.9 along c, with a harmonic mean of 9.65.", "The mean plasma frequency is 3.27 eV for the majority spin and 3.09 eV for the minority spin, which add in squares. In these sums the two spins have 0.23 and 0.94 states per eV and atom, with root-mean-square velocities of 5.16 and 2.41 × 10⁵ m/s. With one relaxation time, the current's spin polarisation is 6%, in favour of the majority spin."]}, "run_times": {"this_property": ["r²SCAN single point with band energies, 79 runs (16 atoms, 864 k-points, spin-polarised): from 29 s (bands at 40 k-points) to 3.2 min (bands at 255 k-points) on 16 vCPUs, summing to 1.7 h.", "BoltzTraP2, band interpolation and Boltzmann transport, 5 runs (16 atoms): from 12 s (40 bands, 40 irreducible k-points) to 45 s (41 bands, 1,443 irreducible k-points) on 4 vCPUs (AMD EPYC), summing to 1.9 min.", "BoltzTraP2, band interpolation and Boltzmann transport, 2 runs (16 atoms, 41 bands): 1.8 min (3,825 irreducible k-points) and 11 min (10,115 irreducible k-points) on 32 vCPUs (AMD EPYC).", "Together these used 34 vCPU-hours."]}}